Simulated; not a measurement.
{"material": "AlN with Ca on 12.5% of the cation sites and Hf on 12.5% of the cation sites, stress-free", "wanted": "its permittivity, stiffness and piezoelectric constants", "series": ["AlN with 6 X on cation sites and 6 Hf on cation sites, in a cell of 48 formula units, stress-free: the element X changes", "AlN with 6 Ca on cation sites and 6 X on cation sites, in a cell of 48 formula units, stress-free: the element X changes", "AlN with n Ca on cation sites and n Hf on cation sites, in a cell of 48 formula units, stress-free: the number n changes"], "method": "Plane-wave PAW DFT in our DFT code, at 0 K, in a neutral periodic cell of 48 formula units, Al36Ca6Hf6N48, with a smooth cutoff centred at 570 eV (510 in HSE06). Structures were searched with the learned potential PET-MAD, and relaxed on the forces of r²SCAN+rVV10. The cations are in one fixed quasi-random arrangement. The cell's a and c are relaxed, and it keeps its hexagonal shape. Values in r²SCAN, PBEsol, LDA and HSE06 are each relaxed again in that functional, on its own lattice. Gaps are between the last filled and the first empty level on four k-points that include Γ, after a search for lower electronic states. Optical permittivities and Born charges are by perturbation theory, on k-points that our DFT code refines. The ions' harmonic response, the stiffness and the Berry phases are by finite differences on the k-point (¼, ¼, ¼), and in HSE06 on those four points.", "definitions": "Permittivities are relative and at fixed strain, stiffnesses are at fixed field, and piezoelectric constants are the proper ones. All are those of one domain, with no part from moving walls, hopping defects or a change of phase. Axis 3 is c, from a cation to the anion that it bonds along c, and the tensors are averaged about it. d33f = e33/C33 and e31f = e31 − e33·C13/C33 are a clamped film's, kt² = e33²/(e33² + ε₀·ε33·C33), and the sound speed is the longitudinal one at open circuit. The effective polar frequency is that at which one vibration with all the Born charges' strength would give the ions' part of the permittivity. The shifts are means along axis 3, for a field or a strain along it, and linearity is tested only there. Coordinations are Hoppe's effective ones.", "known_errors": ["Mean errors of r²SCAN+rVV10 against measurements at room temperature, with marks that were set beforehand: undoped wurtzites' stiffness, 5% on 15 values (mark 10%); undoped wurtzites' piezoelectric constants, 17% on 6 values (mark 20%); undoped wurtzites' static permittivity, 8% on 5 values (mark 15%); AlScN's stiffness, 5% on 14 values (mark 10%) and 8% on 6 changes with doping (mark 50%); AlScN's piezoelectric constants e, 10% on 11 values (mark 20%) and 22% on 2 changes with doping (mark 50%); AlScN's piezoelectric constants d, 13% on 7 values (mark 30%); d33 in wurtzite alloys other than AlScN, 57% on 4 values (mark 30%), which misses; their gain in d33, 37% on 6 changes with doping (mark 50%); AlN alloys' coupling, 36% on 7 values (mark 30%) and 65% on 2 changes with doping (mark 50%), which misses; AlN alloys' sound speed, 6% on 5 values (mark 7%) and 20% on 3 changes with doping (mark 50%); AlN alloys' static permittivity, 19% on 8 values (mark 20%); wurtzites' optical permittivity, 12% on 11 values (mark 10%) and 37% on 5 changes with doping (mark 50%), which misses.", "For AlN and its alloys alone, the sizes were off by these amounts: static permittivity −35 to +15% (9 values); constants e −13 to +24% (14 values); constants d −22 to +28% (9 values); coupling −4 to +94% (7 values); stiffness −16 to +14% (19 values); optical permittivity −6 to −3% (3 values).", "Most alloys' measured values are films' or resonators', and laboratories differ by up to about half, so that error may not all be the method's. Strained films, GaN's piezoelectric constants and hosts other than AlN, GaN and ZnO weren't checked against measurements.", "Against denser k-meshes, in three alloys, the semilocal permittivities, stiffnesses and e33 moved by 0.2% at most, and the shears' e by under 2%.", "In 8 polar cells VASP, along our DFT code's patterns of shifts, differed on average by 12.6% in the ions' part of ε33, 1.2% in e33 and 0.3% in C33.", "In 12 nitride alloys, the standard deviation between two or three quasi-random arrangements was 0 to 8% in e33, 1 to 12% in d33f and 0 to 5% in ε33."], "phases": {"wurtzite": {"static_permittivity_33": {"r²SCAN+rVV10": 11.6, "r²SCAN": 11.62, "PBEsol": 12.44, "LDA": 12.23, "HSE06": 11.6}, "static_permittivity_11": {"r²SCAN+rVV10": 9.22, "r²SCAN": 9.25, "PBEsol": 9.81, "LDA": 9.62, "HSE06": 9.12}, "optical_permittivity_33": {"r²SCAN+rVV10": 5.0, "r²SCAN": 4.97, "PBEsol": 5.5, "LDA": 5.43, "HSE06": 4.8}, "optical_permittivity_11": {"r²SCAN+rVV10": 4.78, "r²SCAN": 4.75, "PBEsol": 5.22, "LDA": 5.16, "HSE06": 4.59}, "e33_C_per_m2": {"r²SCAN+rVV10": 1.94, "r²SCAN": 1.86, "PBEsol": 2.04, "LDA": 2.17, "HSE06": 1.94}, "e31_C_per_m2": {"r²SCAN+rVV10": -0.66, "r²SCAN": -0.63, "PBEsol": -0.69, "LDA": -0.72, "HSE06": -0.65}, "e15_C_per_m2": {"r²SCAN+rVV10": -0.29, "r²SCAN": -0.27, "PBEsol": -0.3, "LDA": -0.32, "HSE06": -0.28}, "d33_pm_per_V": {"r²SCAN+rVV10": 12.8, "r²SCAN": 11.9, "PBEsol": 15.3, "LDA": 16.1, "HSE06": 12.9}, "d31_pm_per_V": {"r²SCAN+rVV10": -4.9, "r²SCAN": -4.6, "PBEsol": -5.9, "LDA": -6.2, "HSE06": -4.9}, "d15_pm_per_V": {"r²SCAN+rVV10": -3.1, "r²SCAN": -2.9, "PBEsol": -3.5, "LDA": -3.5, "HSE06": -2.9}, "d33f_pm_per_V": {"r²SCAN+rVV10": 7.99, "r²SCAN": 7.6, "PBEsol": 9.2, "LDA": 9.48, "HSE06": 8.1}, "e31f_C_per_m2": {"r²SCAN+rVV10": -1.6, "r²SCAN": -1.51, "PBEsol": -1.75, "LDA": -1.89, "HSE06": -1.6}, "thickness_coupling_kt2_percent": {"r²SCAN+rVV10": 13.1, "r²SCAN": 12.1, "PBEsol": 14.5, "LDA": 15.9, "HSE06": 13.3}, "C33_GPa": {"r²SCAN+rVV10": 243, "r²SCAN": 244, "PBEsol": 222, "LDA": 229, "HSE06": 239}, "C11_GPa": {"r²SCAN+rVV10": 301, "r²SCAN": 300, "PBEsol": 283, "LDA": 297, "HSE06": 301}, "C12_GPa": {"r²SCAN+rVV10": 140, "r²SCAN": 136, "PBEsol": 135, "LDA": 144, "HSE06": 138}, "C13_GPa": {"r²SCAN+rVV10": 118, "r²SCAN": 115, "PBEsol": 116, "LDA": 124, "HSE06": 117}, "C44_GPa": {"r²SCAN+rVV10": 94, "r²SCAN": 94, "PBEsol": 87, "LDA": 91, "HSE06": 95}, "sound_speed_along_c_km_per_s": {"r²SCAN+rVV10": 7.99, "r²SCAN": 7.98, "PBEsol": 7.7, "LDA": 7.79, "HSE06": 7.94}, "gap_eV": {"r²SCAN+rVV10": 2.11, "r²SCAN": 2.13, "PBEsol": 1.76, "LDA": 1.72, "HSE06": 2.95}, "lattice_constants_A": {"r²SCAN+rVV10": [3.257, 5.075], "r²SCAN": [3.261, 5.087], "PBEsol": [3.263, 5.073], "LDA": [3.238, 5.024], "HSE06": [3.261, 5.075]}, "what_explains_them_in_r²SCAN+rVV10": {"c_over_a": 1.558, "mean_u": 0.3896, "least_and_most_buckling_of_a_column_A": [0.21, 0.72], "volume_per_cation_site_A3": 23.31, "density_g_per_cm3": 4.385, "by_element": {"Al": {"coordination": 3.9, "bond_A": 1.905, "bader_charge_e": 2.49, "born_charge_11_33_e": [2.61, 2.73], "shift_against_N_pm_per_MV_per_cm": 0.26, "shift_against_N_pm_per_percent_of_strain": 0.83}, "Hf": {"coordination": 4.0, "bond_A": 2.05, "bader_charge_e": 2.31, "born_charge_11_33_e": [3.5, 3.92], "shift_against_N_pm_per_MV_per_cm": 0.41, "shift_against_N_pm_per_percent_of_strain": 2.41}, "Ca": {"coordination": 4.0, "bond_A": 2.263, "bader_charge_e": 1.43, "born_charge_11_33_e": [2.13, 2.21], "shift_against_N_pm_per_MV_per_cm": 0.39, "shift_against_N_pm_per_percent_of_strain": 2.27}, "N": {"coordination": 3.6, "bond_A": 1.93, "bader_charge_e": -2.34, "born_charge_11_33_e": [-2.66, -2.81]}}, "largest_shear_stress_that_the_held_shape_leaves_GPa": 1.8, "effective_polar_frequency_11_33_per_cm": [588, 509], "ions'_part_of_the_permittivity_33": {"linear": 6.61, "between fields of ±1 MV/cm": 6.6}, "with_the_ions_clamped": {"e33_C_per_m2": -0.46, "C33_GPa": 396}, "ions'_part_of_e33_C_per_m2": {"linear": 2.4, "between strains of ±0.5%": 2.4}}}}, "changes": {"from": "AlN, stress-free", "the wurtzite phase's static permittivity along c": {"r²SCAN+rVV10": 2.45, "r²SCAN": 2.45, "PBEsol": 2.65, "LDA": 2.7, "HSE06": 2.45, "methods_agree_on_the_sign": "yes"}, "the wurtzite phase's e33, in C/m²": {"r²SCAN+rVV10": 0.43, "r²SCAN": 0.4, "PBEsol": 0.45, "LDA": 0.53, "HSE06": 0.41, "methods_agree_on_the_sign": "yes"}, "the wurtzite phase's d33 with its plane clamped, in pm/V": {"r²SCAN+rVV10": 4.07, "r²SCAN": 3.79, "PBEsol": 4.72, "LDA": 5.05, "HSE06": 4.08, "methods_agree_on_the_sign": "yes"}, "the wurtzite phase's thickness coupling kt², in %": {"r²SCAN+rVV10": 6.3, "r²SCAN": 5.7, "PBEsol": 6.9, "LDA": 8.0, "HSE06": 6.2, "methods_agree_on_the_sign": "yes"}, "the wurtzite phase's C33, in GPa": {"r²SCAN+rVV10": -141, "r²SCAN": -140, "PBEsol": -132, "LDA": -142, "HSE06": -142, "methods_agree_on_the_sign": "yes"}}, "r²SCAN+rVV10_structure_of_the_wurtzite_phase": {"cell_A": [[9.772, 0.0, 0.0], [0.0, 11.283, 0.0], [0.0, 0.0, 10.15]], "fractional_positions": {"Al": "0.9966 0.0016 0.9979; 0.1579 0.2543 0.0023; 0.9997 0.1615 0.2508; 0.1584 0.4100 0.2499; 0.9945 0.9996 0.5031; 0.1501 0.2566 0.5012; 0.9933 0.1690 0.7486; 0.1516 0.4152 0.7496; 0.9983 0.4987 0.9956; 0.9991 0.6714 0.2589; 0.1578 0.9257 0.2611; 0.9923 0.5009 0.5086; 0.1500 0.7549 0.5089; 0.9880 0.6642 0.7453; 0.1577 0.9152 0.7461; 0.3272 0.1745 0.2616; 0.5048 0.4091 0.2601; 0.5101 0.2494 0.4989; 0.3270 0.4920 0.0136; 0.5068 0.7426 0.9997; 0.5082 0.9273 0.2636; 0.5162 0.7526 0.5032; 0.5079 0.9037 0.7454; 0.8371 0.2485 0.9937; 0.6714 0.1576 0.2601; 0.6755 0.9960 0.5061; 0.8342 0.2446 0.5061; 0.6740 0.1651 0.7413; 0.8375 0.4150 0.7511; 0.6706 0.5009 0.9972; 0.8356 0.7507 0.9942; 0.8372 0.9241 0.2566; 0.6794 0.5017 0.5098; 0.8370 0.7543 0.5060; 0.6815 0.6694 0.7493; 0.8429 0.9150 0.7490", "Hf": "0.1504 0.7509 0.9923; 0.5045 0.2586 0.0068; 0.3300 0.6716 0.2370; 0.3244 0.4916 0.4859; 0.8396 0.4106 0.2457; 0.6742 0.6722 0.2443", "Ca": "0.3376 0.9986 0.9948; 0.3344 0.0005 0.4898; 0.3249 0.1622 0.7335; 0.5034 0.4167 0.7420; 0.3373 0.6776 0.7486; 0.6716 0.9962 0.9848", "N": "0.9990 0.0032 0.1897; 0.1563 0.2509 0.1931; 0.9951 0.1638 0.4385; 0.1374 0.4162 0.4325; 0.9990 0.0070 0.6901; 0.1310 0.2639 0.6834; 0.9982 0.1675 0.9414; 0.1613 0.4202 0.9462; 0.0092 0.5100 0.1869; 0.1514 0.7606 0.1971; 0.9939 0.6619 0.4445; 0.1349 0.9052 0.4395; 0.9943 0.5017 0.6956; 0.1341 0.7559 0.6938; 0.9827 0.6542 0.9358; 0.1441 0.9162 0.9342; 0.3323 0.0046 0.2341; 0.5066 0.2469 0.2123; 0.3271 0.2093 0.4440; 0.5216 0.4192 0.4469; 0.3333 0.9619 0.7101; 0.5238 0.2347 0.6751; 0.3255 0.1958 0.9571; 0.4986 0.4343 0.9692; 0.3318 0.4846 0.2133; 0.5038 0.7642 0.1914; 0.3312 0.6784 0.4460; 0.5318 0.9039 0.4417; 0.3014 0.4894 0.6753; 0.5357 0.7481 0.6801; 0.3343 0.6577 0.9943; 0.5036 0.8820 0.9247; 0.6714 0.0000 0.2104; 0.8333 0.2377 0.1873; 0.6748 0.1631 0.4443; 0.8344 0.4128 0.4466; 0.6776 0.9974 0.6983; 0.8342 0.2522 0.6921; 0.6762 0.1891 0.9268; 0.8354 0.4153 0.9511; 0.6622 0.4948 0.1911; 0.8478 0.7584 0.1888; 0.6781 0.6622 0.4423; 0.8364 0.9149 0.4453; 0.6980 0.5130 0.6914; 0.8364 0.7531 0.6913; 0.6734 0.6622 0.9528; 0.8603 0.9015 0.9331"}}, "run_times": ["one phase's search with PET-MAD, and its r²SCAN+rVV10 relaxations in our DFT code, 2 runs (96 atoms): 196 to 283 s each on 8 vCPUs (AMD EPYC).", "r²SCAN+rVV10 relaxations and responses to fields and strains, for 1 phase, in our DFT code (96 atoms): 932 s on 16 vCPUs (AMD EPYC).", "the phases relaxed again in r²SCAN, in our DFT code, with steps from PET-MAD (96 atoms): 60 s on 8 vCPUs (AMD EPYC).", "r²SCAN relaxations and responses to fields and strains, for 1 phase, in our DFT code (96 atoms): 579 s on 16 vCPUs (AMD EPYC).", "the phases relaxed again in PBEsol, in our DFT code, with steps from PET-MAD (96 atoms): 50 s on 8 vCPUs (AMD EPYC).", "PBEsol relaxations and responses to fields and strains, for 1 phase, in our DFT code (96 atoms): 515 s on 16 vCPUs (AMD EPYC).", "the phases relaxed again in LDA, in our DFT code, with steps from PET-MAD (96 atoms): 62 s on 8 vCPUs (AMD EPYC).", "LDA relaxations and responses to fields and strains, for 1 phase, in our DFT code (96 atoms): 443 s on 16 vCPUs (Intel Xeon).", "HSE06 relaxations and responses to fields and strains, for 1 phase, in our DFT code (96 atoms): 155 s on one H200."]}